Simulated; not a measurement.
{"formula": "CsCaCrF6", "space_group": "Imma", "property": "Bader charges", "method": {"name": "r²SCAN+U (U = 1 eV on Cr), with Bader's analysis of the density", "program": "our DFT code", "known_error": "In our tests on over 100 crystals, our DFT code's and VASP's mean charges of an element differed by 0.01 e in the median, and by about 0.3 e at most, in perchlorates, where our DFT code's match a calculation with all the electrons."}, "notes": ["Sites are numbered by element in the order of the structure's list, and are given only where an element's atoms differ by 0.05 e or more.", "A Bader charge is not an oxidation state: in a salt it's usually smaller, and in an alloy it also counts how the atoms share the space.", "Our own script averages the atoms' charges, and gives any maximum of the density on a bond between two like atoms of a non-metal or metalloid to those atoms.", "The remaining notes are on the crystal's structure and ground state.", "In our tests on five chlorides and bromides, the gap in r²SCAN with a U was up to 1.5 eV too narrow. We have tested no fluoride, whose gap may be several eV too narrow.", "r²SCAN+U can choose the wrong magnetic order, or give one to a crystal that really has none."], "structure": {"cell": {"a": 7.591, "b": 7.841, "c": 10.49}, "sites": [["Cs", "4e", 0, 0.25, 0.6066], ["Ca", "4a", 0, 0, 0], ["Cr", "4c", 0.25, 0.25, 0.25], ["F", "4e", 0, 0.25, 0.2712], ["F", "4e", 0, 0.25, 0.9018], ["F", "16j", 0.2329, 0.0789, 0.1223]], "relaxed_in": "r²SCAN+U (U = 1 eV on Cr)", "starting_structure": "a calculated one from the Alexandria database"}, "values": {"mean_charges_e": {"Cs": 0.95, "Ca": 1.68, "Cr": 2.07, "F": -0.78}, "charges_of_unlike_sites_e": {"F1": -0.75, "F2": -0.85, "F3": -0.78}, "mean_basin_volumes_Å3": {"Cs": 39.4, "Ca": 11.8, "Cr": 7.4, "F": 16.1}}, "ground_state": {"method": "r²SCAN+U", "program": "our DFT code", "energy_above_hull_meV_per_atom": 14, "magnetic_order": "antiferromagnetic"}, "run_times": {"this_property": ["Our DFT code, r²SCAN+U single point with Bader charges (18 atoms, 5×5×5 k-mesh, spin-polarised): 47 s on 16 vCPUs (Intel Xeon)."]}}